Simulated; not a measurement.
{"formula": "ZnIn2Se4", "space_group": "P3m1", "property": "orbital make-up of the electronic states", "method": {"name": "r²SCAN+rVV10, with Löwdin's projections of the states", "program": "our DFT code", "known_error": "In our tests on 61 crystals, our DFT code and VASP agreed within 0.05 eV on a centre and 1 point on a share nine times in ten, but another choice of orbitals often changes a share by 10 to 60% of itself, and typically moves a centre by 0.1 eV, or by 0.3 for an early metal's d and 0.7 for a metal's p."}, "notes": ["Our DFT code projects the states on free atoms' orbitals, made orthogonal by Löwdin's method, and our own script averages over energy, so counts and shares are approximate.", "A shell's centre is the mean energy of the middle 80% of its filled states, over all its element's atoms, and its marks are the means around their 10% and 90% points. Its count includes its share of the bonds, so a formally empty shell has one too.", "In our tests against measurement (in arXiv:1505.05245 and arXiv:2007.11150), r²SCAN put the d states of Zn and Cd 1.6 to 3.2 eV too high.", "Energies are from the valence-band top, and states are counted down to −17 eV. A shell may have gaps between its marks, so its centre is a mean and needn't be a level. Weight in a distant band can pull a mark far out, and the centre too.", "The shares of the highest filled and the lowest empty state are means over any states that are degenerate with them. Those within 0.3 eV can differ, since a flatter band nearby can outweigh that state.", "The rest of the states lies in shells that aren't named, such as most elements' outer s, or in no orbital, as between the atoms. Most metals' empty p shells aren't projected on, so their neighbours' counts and shares take in part of that weight.", "These states are calculated without spin–orbit coupling, which would split In 5p and Se 4p."], "caution": "Some of these results are doubtful; see the notes after them.", "structure": {"cell": {"a": 4.036, "c": 12.936}, "sites": [["Zn", "1a", 0, 0, 0], ["In", "1b", "1/3", "2/3", 0.3705], ["In", "1c", "2/3", "1/3", 0.6919], ["Se", "1a", 0, 0, 0.2797], ["Se", "1a", 0, 0, 0.7966], ["Se", "1b", "1/3", "2/3", 0.0487], ["Se", "1b", "1/3", "2/3", 0.5685]], "relaxed_in": "r²SCAN+rVV10", "starting_structure": "a calculated one from the Alexandria database"}, "values": {"filled_shells": {"Zn 3d": {"electrons_per_atom": 10.0, "centre_eV": -6.17, "lower_mark_eV": -6.4, "upper_mark_eV": -5.7}, "In 5s": {"electrons_per_atom": 1.0, "centre_eV": -6.74, "lower_mark_eV": -12.6, "upper_mark_eV": -4.2}, "In 5p": {"electrons_per_atom": 1.6, "centre_eV": null, "lower_mark_eV": null, "upper_mark_eV": -2.3}, "Se 4p": {"electrons_per_atom": 4.7, "centre_eV": -2.86, "lower_mark_eV": -5.8, "upper_mark_eV": -0.8}}, "shares_within_0.3_eV_of_the_valence_band_top_percent": {"Se 4p": 88, "Zn 3d": 7, "the rest": 4}, "shares_within_0.3_eV_of_the_conduction_band_bottom_percent": {"In 5s": 40, "Se 4p": 37, "In 5p": 2, "Zn 3d": 1, "the rest": 20}, "shares_of_the_highest_filled_state_percent": {"Se 4p": 89, "Zn 3d": 7, "the rest": 3}, "shares_of_the_lowest_empty_state_percent": {"In 5s": 45, "Se 4p": 30, "In 5p": 1, "the rest": 24}}, "ground_state": {"method": "r²SCAN+rVV10", "program": "our DFT code", "energy_above_hull_meV_per_atom": 64, "magnetic_order": "none"}, "notes_on_the_results": {"notes": ["Part of In 5p lies far down, among the s bands, which pull its lower mark down to −13.7 eV, and can pull its centre too, which comes out at −6.13 eV, so neither is given as a value.", "At the conduction-band bottom the band is so light that few k-points lie near it, so the shares within 0.3 eV of it may be off by 10 points.", "The remaining notes are on the crystal's structure and ground state.", "The crystal lies 64 meV per atom above another structure of this formula, a measured one (COD 1537376) in space group I-4.", "In r²SCAN+rVV10, a gap as narrow as this crystal's is often half the real one, or less."]}, "run_times": {"this_property": ["Our DFT code, r²SCAN+rVV10 single point with density of states (7 atoms, 243 k-points, 1,280-point k-mesh for the density of states): 21 s on 16 vCPUs (Intel Xeon)."]}}